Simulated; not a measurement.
{"material": "amorphous InTaO₄ on GaN", "family": "amorphous insulators on GaN and silicon carbide", "design": {"channel": "GaN", "host": "In", "guest": "Ta", "share": 0.5, "nitrogen": 0}, "what": "one cell of amorphous InTaO₄", "formula": "In18Ta18O72", "method": "Quenched from the melt with the learned potential PET-MAD, which also gave the vibrations, and relaxed with its cell in r²SCAN (our DFT code). The gap with vibrations is from one snapshot, so its difference from the gap at rest is noisy. A gap is at Γ. It passes over one filled level for every 20 anions, and up to as many empty ones that are spread over fewer than ten atoms. The optical permittivity is from r²SCAN in VASP.", "check_against_measurements": {"summary": "Barriers for holes were compared with 18 photoemission values from three groups, mostly of simple oxides on GaN. A change of insulator within one group's values was 0.63 eV off, against 1.03 eV for predicting no change, but among the metal oxides alone it was hardly better than predicting no change. Barriers for electrons failed the same check (1.6 eV off, no better than no change), and oxynitrides, the interface's own dipole and the other properties are unchecked.", "properties": {"barrier for holes": {"bar": "missed, with an error in a change of 0.63 eV, where 0.5 was allowed and predicting no change gives 1.03", "least_change_taken_as_resolved": "0.65 eV"}}, "failed": {"barrier for electrons": "an error in a change of 1.63 eV, against a bar of 0.50 and 1.60 for predicting no change"}}, "known_limit": "Against 12 measured cases on GaN and SiC, ten of this method's conduction edges were within about 0.8 eV, as often high as low. MgO's was about 3 eV too low, and that of an oxide of Al and Ti 1.5 eV too high. So a change in the barrier for electrons between insulators was no better than predicting none.", "caveats": ["By our own rule, a cell is partly crystallised if its cations' strongest Bragg peak is over half a perfect crystal's. Glassy ones have 0.15 to 0.4 of it, and some lie between.", "The hybrid's gaps of these glasses can miss those of real films by about 2 eV either way. Silica's is 9.9 eV against a measured 8.9 (Afanas'ev and Stesmans, 2000), and MgO's barriers on GaN are 2.3 eV for holes and 0.1 for electrons, against a measured 1.2 and 2.8 (Supardan and colleagues, 2019)."], "quench_ps": 14.7, "partly_crystallised": false, "density_g_cm3": 7.608, "optical_permittivity_zz": 4.269, "gap_ev": {"r2scan": 3.341, "hse06": 4.382, "dielectric_dependent_pbe0": 4.98, "dielectric_dependent_pbe0_with_vibrations": 4.843}, "cations": {"In": {"anions_around": 5.556, "median_bond_angstrom": 2.143}, "Ta": {"anions_around": 6.111, "median_bond_angstrom": 2.007}}, "largest_force_left_ev_angstrom": 0.038, "structure_from_learned_potential": {"lattice_angstrom": [[11.397, 0.0, 0.0], [0.0, 11.397, 0.0], [0.0, 0.0, 11.397]], "sites_fractional": [["In", 0.2454, 0.7597, 0.6969], ["O", 0.1344, 0.2649, 0.2127], ["O", 0.8313, 0.2078, 0.5316], ["In", 0.7875, 0.3267, 0.154], ["O", 0.4203, 0.137, 0.2156], ["O", 0.2111, 0.594, 0.4497], ["O", 0.083, 0.087, 0.7695], ["Ta", 0.3387, 0.9718, 0.2089], ["O", 0.6053, 0.2848, 0.1243], ["O", 0.1171, 0.5252, 0.2001], ["O", 0.2666, 0.8342, 0.2816], ["O", 0.6086, 0.5593, 0.1583], ["O", 0.7218, 0.4357, 0.5964], ["O", 0.0865, 0.9962, 0.5674], ["Ta", 0.8241, 0.1928, 0.7115], ["In", 0.0161, 0.4623, 0.7981], ["Ta", 0.5193, 0.5004, 0.2889], ["O", 0.8385, 0.6734, 0.5398], ["In", 0.2493, 0.6469, 0.2739], ["Ta", 0.5248, 0.2924, 0.9736], ["O", 0.7651, 0.7084, 0.9789], ["In", 0.3118, 0.2966, 0.2392], ["Ta", 0.7388, 0.5974, 0.6608], ["O", 0.4837, 0.0107, 0.6795], ["O", 0.3083, 0.9491, 0.0372], ["O", 0.8253, 0.1509, 0.8807], ["O", 0.6538, 0.0618, 0.2317], ["Ta", 0.8864, 0.0547, 0.0002], ["O", 0.7172, 0.9627, 0.7735], ["O", 0.4323, 0.6268, 0.3529], ["O", 0.9534, 0.1955, 0.3387], ["O", 0.3517, 0.7457, 0.8356], ["In", 0.1902, 0.0238, 0.9236], ["In", 0.2359, 0.524, 0.0383], ["O", 0.8981, 0.0459, 0.6577], ["Ta", 0.2625, 0.4658, 0.5548], ["O", 0.7532, 0.94, 0.0069], ["O", 0.0529, 0.754, 0.3772], ["O", 0.0861, 0.7835, 0.6155], ["Ta", 0.7864, 0.8278, 0.856], ["In", 0.4429, 0.5958, 0.802], ["O", 0.5265, 0.9011, 0.9066], ["In", 0.404, 0.7922, 0.0039], ["Ta", 0.9472, 0.0873, 0.4793], ["Ta", 0.5762, 0.1873, 0.292], ["Ta", 0.1739, 0.1607, 0.6502], ["O", 0.3504, 0.6159, 0.6326], ["In", 0.0213, 0.6312, 0.5199], ["O", 0.3133, 0.4897, 0.8766], ["O", 0.2291, 0.3669, 0.4211], ["Ta", 0.2836, 0.3159, 0.851], ["Ta", 0.4397, 0.0107, 0.5116], ["In", 0.1724, 0.8845, 0.439], ["O", 0.9196, 0.317, 0.7363], ["Ta", 0.018, 0.9206, 0.7157], ["O", 0.5671, 0.1413, 0.9325], ["O", 0.9397, 0.6993, 0.1568], ["O", 0.2858, 0.1499, 0.8304], ["O", 0.7462, 0.8004, 0.2831], ["O", 0.2359, 0.3215, 0.6799], ["O", 0.4611, 0.3212, 0.8115], ["O", 0.364, 0.2959, 0.0152], ["O", 0.3366, 0.0103, 0.3816], ["O", 0.5276, 0.6508, 0.9628], ["O", 0.852, 0.9488, 0.4481], ["O", 0.1953, 0.0533, 0.1937], ["O", 0.1236, 0.522, 0.6544], ["O", 0.7168, 0.2763, 0.3212], ["O", 0.3262, 0.8508, 0.5495], ["O", 0.4185, 0.4141, 0.5618], ["Ta", 0.5714, 0.0203, 0.8155], ["O", 0.5451, 0.8877, 0.4664], ["O", 0.939, 0.9408, 0.8843], ["O", 0.4808, 0.8771, 0.1629], ["O", 0.0557, 0.0891, 0.0232], ["O", 0.6913, 0.7309, 0.7647], ["O", 0.3507, 0.4708, 0.1862], ["O", 0.4774, 0.3386, 0.3195], ["O", 0.8932, 0.1907, 0.11], ["O", 0.5909, 0.5303, 0.735], ["O", 0.0507, 0.008, 0.3504], ["O", 0.9024, 0.7997, 0.7393], ["O", 0.1541, 0.8838, 0.808], ["O", 0.2851, 0.6858, 0.0953], ["O", 0.1311, 0.3445, 0.8954], ["O", 0.8175, 0.4845, 0.0473], ["In", 0.7998, 0.3839, 0.4437], ["In", 0.7221, 0.8123, 0.4655], ["O", 0.6497, 0.4934, 0.376], ["O", 0.6584, 0.2098, 0.7099], ["O", 0.8646, 0.5577, 0.7571], ["O", 0.9257, 0.9802, 0.1638], ["In", 0.6603, 0.8985, 0.1605], ["O", 0.0512, 0.5484, 0.9703], ["In", 0.4528, 0.7184, 0.5097], ["In", 0.9273, 0.8408, 0.2814], ["Ta", 0.0397, 0.1127, 0.2081], ["In", 0.5628, 0.3624, 0.6603], ["O", 0.9628, 0.4608, 0.4666], ["O", 0.621, 0.4262, 0.9419], ["O", 0.5349, 0.1327, 0.4467], ["O", 0.913, 0.4317, 0.2362], ["In", 0.0594, 0.373, 0.3425], ["O", 0.0679, 0.2104, 0.5379], ["O", 0.6221, 0.6819, 0.5464], ["Ta", 0.667, 0.5745, 0.0074], ["Ta", 0.9669, 0.5504, 0.1166], ["O", 0.3047, 0.0978, 0.5831]]}, "structure_after_r2scan": {"lattice_angstrom": [[11.44, -0.188, 0.145], [-0.188, 11.112, 0.338], [0.145, 0.338, 11.135]], "sites_fractional": [["In", 0.2263, 0.7289, 0.7058], ["O", 0.142, 0.2749, 0.202], ["O", 0.8336, 0.2183, 0.513], ["In", 0.7944, 0.3339, 0.1451], ["O", 0.434, 0.1339, 0.2075], ["O", 0.2115, 0.5982, 0.4495], ["O", 0.0805, 0.067, 0.7704], ["Ta", 0.3449, 0.9743, 0.1972], ["O", 0.6238, 0.2588, 0.1131], ["O", 0.112, 0.5359, 0.2062], ["O", 0.2653, 0.8363, 0.2797], ["O", 0.6176, 0.5389, 0.1734], ["O", 0.7499, 0.3975, 0.6295], ["O", 0.078, 0.9953, 0.5641], ["Ta", 0.8294, 0.2203, 0.6924], ["In", 0.0334, 0.4557, 0.8087], ["Ta", 0.5268, 0.499, 0.3134], ["O", 0.8287, 0.6474, 0.5367], ["In", 0.2648, 0.6468, 0.2692], ["Ta", 0.5279, 0.2846, 0.9734], ["O", 0.7182, 0.749, 0.0368], ["In", 0.3178, 0.2955, 0.2387], ["Ta", 0.7507, 0.5841, 0.6811], ["O", 0.4638, 0.002, 0.6858], ["O", 0.3247, 0.9523, 0.0206], ["O", 0.8181, 0.1665, 0.8647], ["O", 0.6578, 0.0421, 0.2584], ["Ta", 0.8819, 0.0685, 0.992], ["O", 0.7152, 0.9655, 0.7446], ["O", 0.4438, 0.6361, 0.3579], ["O", 0.9551, 0.203, 0.3193], ["O", 0.3642, 0.7504, 0.8177], ["In", 0.1852, 0.9949, 0.9194], ["In", 0.2414, 0.5287, 0.0379], ["O", 0.8996, 0.0672, 0.6534], ["Ta", 0.2697, 0.4645, 0.5499], ["O", 0.7381, 0.9728, 0.0072], ["O", 0.043, 0.7577, 0.3798], ["O", 0.0684, 0.7772, 0.6224], ["Ta", 0.7517, 0.8437, 0.8693], ["In", 0.4534, 0.5918, 0.7992], ["O", 0.5725, 0.8794, 0.8893], ["In", 0.418, 0.7949, 0.9898], ["Ta", 0.9498, 0.0949, 0.4699], ["Ta", 0.5848, 0.1785, 0.2907], ["Ta", 0.1643, 0.1628, 0.6484], ["O", 0.3582, 0.6034, 0.632], ["In", 0.0176, 0.626, 0.5234], ["O", 0.3067, 0.49, 0.8694], ["O", 0.2352, 0.369, 0.4155], ["Ta", 0.2831, 0.3086, 0.8614], ["Ta", 0.4223, 0.0067, 0.5121], ["In", 0.168, 0.8839, 0.4378], ["O", 0.9627, 0.3074, 0.7215], ["Ta", 0.9995, 0.9085, 0.716], ["O", 0.5453, 0.1262, 0.9301], ["O", 0.9486, 0.7246, 0.1383], ["O", 0.2765, 0.145, 0.8287], ["O", 0.7441, 0.7895, 0.3041], ["O", 0.2316, 0.3276, 0.6816], ["O", 0.4601, 0.3211, 0.8096], ["O", 0.368, 0.2967, 0.0234], ["O", 0.3266, 0.0176, 0.3761], ["O", 0.5075, 0.6263, 0.9769], ["O", 0.8551, 0.952, 0.4508], ["O", 0.2053, 0.0625, 0.1697], ["O", 0.1365, 0.5424, 0.6655], ["O", 0.7129, 0.2896, 0.3163], ["O", 0.3154, 0.8446, 0.5539], ["O", 0.4257, 0.413, 0.5349], ["Ta", 0.5763, 0.0354, 0.7925], ["O", 0.5371, 0.8929, 0.4641], ["O", 0.9116, 0.931, 0.8857], ["O", 0.4813, 0.8769, 0.1575], ["O", 0.0537, 0.075, 0.0121], ["O", 0.7098, 0.6694, 0.8396], ["O", 0.3468, 0.4835, 0.1948], ["O", 0.4825, 0.3333, 0.3078], ["O", 0.9108, 0.2144, 0.0833], ["O", 0.5904, 0.5161, 0.7155], ["O", 0.055, 0.0143, 0.339], ["O", 0.859, 0.806, 0.7279], ["O", 0.1257, 0.851, 0.8192], ["O", 0.2795, 0.6991, 0.0832], ["O", 0.1333, 0.3318, 0.9161], ["O", 0.8216, 0.5093, 0.0394], ["In", 0.8032, 0.4021, 0.4366], ["In", 0.7212, 0.8258, 0.4852], ["O", 0.6433, 0.495, 0.4222], ["O", 0.6454, 0.1878, 0.703], ["O", 0.8826, 0.5426, 0.7619], ["O", 0.9076, 0.9984, 0.1664], ["In", 0.662, 0.8836, 0.1668], ["O", 0.0611, 0.5534, 0.9697], ["In", 0.4624, 0.7222, 0.5212], ["In", 0.9212, 0.8441, 0.2808], ["Ta", 0.0489, 0.1191, 0.1903], ["In", 0.56, 0.3498, 0.6431], ["O", 0.973, 0.456, 0.4703], ["O", 0.6258, 0.4256, 0.9422], ["O", 0.5273, 0.1362, 0.4539], ["O", 0.9028, 0.4477, 0.2422], ["In", 0.0647, 0.3768, 0.3374], ["O", 0.0742, 0.2165, 0.5199], ["O", 0.6272, 0.718, 0.6084], ["Ta", 0.665, 0.5852, 0.0067], ["Ta", 0.9705, 0.569, 0.1153], ["O", 0.2954, 0.1039, 0.5828]]}, "run_times": ["r²SCAN and HSE06 on the channel's crystal in our DFT code (4 atoms): 11 s on 16 vCPUs (Intel Xeon).", "melt, quench and vibrations of the glass with PET-MAD, 6 runs (108 atoms): 1,815 to 2,124 s each on 4 vCPUs (AMD EPYC).", "r²SCAN relaxation of the glass in our DFT code, 6 runs (108 atoms): 241 to 476 s each on 16 vCPUs (AMD EPYC).", "levels of the glass in our DFT code, once with HSE06 and twice with dielectric-dependent PBE0, 6 runs (108 atoms): 308 to 527 s each on 16 vCPUs (AMD EPYC, Intel Xeon).", "melt and quench of the insulator on the channel with PET-MAD, 10 runs (285 atoms): 1,039 to 3,995 s each on 16 vCPUs (AMD EPYC).", "r²SCAN relaxation of the stack in our DFT code, 10 runs (375 atoms): 354 to 911 s each on 16 vCPUs (AMD EPYC, Intel Xeon)."]}